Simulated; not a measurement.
{"formula": "Cs3NaMo2O8", "space_group": "P-3m1", "property": "surface energy and band edges", "of": {"face": "(0 1 -1 1)", "termination": "half a plane of Cs, with O at 0.23 Å beneath it as cut"}, "method": {"name": "r²SCAN on a slab, with HSE06 for the band edges that are marked so", "program": "dft", "known_error": "In our tests on ten faces, ionisation energies were on average 0.4 eV off in HSE06 and 0.8 in r²SCAN, and up to 1.1 and 1.7 too low (MgO), and seven faces' affinities 0.3 and 0.4 eV off on average, and up to 0.9 and 1.2; the surface energy is untested."}, "notes": ["The band edges are the crystal's own, and leave out the face's states in the gap.", "The cut leaves half of one plane on each side, and a face that ends in a whole plane can have very different values.", "The cut breaks 25.5 Cs–O (3.18 to 3.66 Å) and 3.2 Na–O (2.53 Å) bonds per nm², for the two new faces together.", "The slab is bare and stoichiometric. A learned potential (PET-OMat) chose its cut and starting positions, from which r²SCAN relaxed it, with its middle held. A reconstruction may have been missed.", "The remaining notes are on the crystal's structure and ground state.", "In a wide-gap oxide of Ti, V, Nb, Ta, Mo or W, the gap in r²SCAN is typically 0 to 15% below the measured edge of absorption, by our tests."], "values": {"surface_energy_J_per_m2": 0.23, "ionisation_energy_eV": 5.56, "electron_affinity_eV": 0.57, "ionisation_energy_hse06_eV": 6.31, "electron_affinity_hse06_eV": 0.22, "filled_surface_states_above_valence_top_eV": 0.2, "tensile_surface_stress_averaged_over_directions_N_per_m": 0.4, "outer_atoms_move_out_from_slab_middle_A": {"Cs": {"least": -0.48, "greatest": 0.0}}}, "structure": {"cell": {"a": 6.336, "c": 8.24}, "sites": [["Cs", "1a", 0, 0, 0], ["Cs", "2d", "1/3", "2/3", 0.3304], ["Na", "1b", 0, 0, 0.5], ["Mo", "2d", "1/3", "2/3", 0.7642], ["O", "2d", "1/3", "2/3", 0.977], ["O", "6i", 0.1815, 0.8185, 0.6889]], "relaxed_in": "r²SCAN", "starting_structure": "a calculated one from the Open Quantum Materials Database", "slab": {"atoms": 140, "thickness_A": 22.8, "surface_cell": {"a": 10.39, "b": 12.67, "gamma": 72.3}}}, "ground_state": {"method": "r²SCAN", "program": "dft", "energy_above_hull_meV_per_atom": 4, "magnetic_order": "none"}, "notes_on_the_results": {"notes": ["Another cut of this face gives 0.3 J/m²."]}, "run_times": {"this_property": ["The learned potential PET-OMat, first guess at the structure, which DFT may not use (14 atoms): 7 s on 4 vCPUs (AMD EPYC).", "The learned potential PET-OMat, screening and relaxations of candidate slabs, 3 runs (at most 128 atoms): from 1.7 min (1 face) to 10 min (12 faces) on 16 vCPUs (AMD EPYC), summing to 17 min.", "r²SCAN relaxation in a fixed cell, 10 runs (cell with vacuum): from 28 s (56 atoms, 6 k-points, 5 steps) to 2.4 min (140 atoms, 4 k-points, 7 steps) on 16 vCPUs (AMD EPYC), summing to 9.4 min.", "r²SCAN single point, 15 runs (cell with vacuum): from 17 s (56 atoms, 4 k-points) to 2.9 min (140 atoms, 8 k-points) on 16 vCPUs (AMD EPYC), summing to 11 min.", "r²SCAN single point, 4 runs: from 13 s (14 atoms, 48 k-points) to 48 s (28 atoms, 48 k-points) on 4 vCPUs (AMD EPYC), summing to 1.8 min.", "r²SCAN single point with band energies, 5 runs (cell with vacuum): from 91 s (84 atoms, 8 k-points, bands at 14 k-points) to 4.2 min (140 atoms, 8 k-points, bands at 10 k-points) on 16 vCPUs (AMD EPYC), summing to 12 min.", "r²SCAN single point with band energies, 2 runs (14 atoms, bands at 1 k-point): 7 s (18 k-points) and 7 s (36 k-points) on 4 vCPUs (AMD EPYC).", "HSE06 single point with band energies (14 atoms, 18 k-points, bands at 1 k-point): 9 s on 16 vCPUs (AMD EPYC).", "HSE06 single point, 5 runs (cell with vacuum): from 78 s (56 atoms, 4 k-points) to 1.9 min (84 atoms, 2 k-points) on 16 vCPUs (AMD EPYC), summing to 8.1 min.", "Together these used 16 vCPU-hours.", "These runs were for 5 cuts of its faces together."]}}